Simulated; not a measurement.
{"reaction": "[MoH5]2 → 2 MoH5", "what": "Splitting the dimer of molybdenum pentahydride, in the gas", "about": "Each species is calculated as one uncharged molecule in vacuum, in its lowest form found, whatever its form in a real solid, liquid or vapour. Molecules are chosen to fill series, and some have never been made.", "series": ["Splitting the dimer of MH5, in the gas", "Splitting the dimer of MoZ5, in the gas"], "method": {"program": "The DFT code, in Gaussian basis sets, with all electrons and scalar relativity (X2C).", "structures": "Shapes, conformers and spins were searched with the learned potential OrbMol-v2. The lowest few of each spin were then relaxed in PBE0-D3(BJ), which also gave the harmonic vibrations. That used x2c-TZVPPall on C and H, and the energies' basis on other atoms.", "energies": "Single points on those structures, each with a search for lower electronic states, in x2c-TZVPPall (quadruple zeta from K on) with added diffuse functions, and with no counterpoise correction. Open shells are unrestricted, and so is a singlet where that lowers it. Each species has the spin that is lowest in ωB97M-V, which is the main method. ωB97M(2) is a double hybrid. Its second-order term can fail badly for a partly filled d shell, above all in the first row.", "CCSD(T)": "On restricted Hartree–Fock orbitals, in x2c-TZVPPall, plus MP2's change on going to x2c-QZVPPall with added diffuse functions. Hf to Hg instead have cc-pwCVTZ-PP and cc-pwCVQZ-PP, with core potentials. The valence is correlated, with any shells just under it, and the rest is frozen. It isn't extrapolated to a complete basis.", "thermal_terms": "An ideal gas at 1 bar, of rigid rotors with PBE0-D3(BJ)'s unscaled harmonic vibrations. The entropy of modes under about 100 cm⁻¹ is damped by Grimme's formula. Only one conformer counts, so entropies and free energies of floppy molecules are rough. All the methods share these terms, and the spin–orbit shift.", "charges_and_bond_orders": "Intrinsic charges and spin populations come from the DFT code's own form of intrinsic atomic orbitals, and bond orders are Wiberg–Mayer indices in similar orbitals.", "spin_orbit_coupling": "Its shift is that of self-consistent two-component PBE0, in a triple-zeta basis with spin–orbit core potentials on heavy atoms. A light degenerate radical has its first-order lowering instead, and a free F, Cl or Br atom has its hydride's shift plus that lowering (an atom's from the DFT code's built-in PBE atom)."}, "check_against_measurements": "This reaction counts as unchecked, as the check had too few cases like it. On 20 measured enthalpies of splitting dimers (halides of Li, Na, K, Al, Ga, In, Sn and Fe, and Al2Me6), ωB97M-V is off by a mean of 5 kJ/mol (3.1%), and passes the marks that were set beforehand.", "check_of_the_search": "Of 139 random reactions that were searched again, with 2.5 times the effort and other random starts, 0 of 263 species and 2 of 32 saddles came out over 4 kJ/mol lower. The largest fall in a barrier was 41 kJ/mol (13%). The reaction enthalpies moved by a mean of 0.1 kJ/mol (0.04%). That leaves out 1 whose repeat hadn't ended.", "doubts": ["Some of these results are doubtful; see the notes after them."], "products_less_reactants": {"enthalpy_at_298_K_kJ_per_mol": {"ωB97M-V": 287.1, "PBE0-D3(BJ)": 309.5, "r²SCAN-D4": 316.3, "ωB97M(2)": 371.4, "CCSD(T)": 350.6}, "agreement": "The 5 values agree on its sign. They span 84 kJ/mol, or 29% of ωB97M-V's.", "its_parts_kJ_per_mol": {"ωB97M-V electronic energy": 296.0, "spin–orbit shift": -0.1, "PBE0-D3(BJ) zero-point energy": -14.9, "heating to 298 K": 6.0}, "PBE0-D3(BJ)_entropy_at_298_K_J_per_mol_K": 193, "ωB97M-V_Gibbs_energy_at_1_bar_kJ_per_mol": {"298 K": 229, "500 K": 191, "700 K": 153}, "D3(BJ)_dispersion's_part_of_PBE0's_value_kJ_per_mol": 11.8}, "ceilings_on_the_rate": {"method": "A rough ceiling, as no path was searched: the equilibrium constant, times the rate at which the two products would rejoin if every collision of hard spheres 5 Å across did so, and at most kT/h. A barrier to rejoining, a change of spin or the need to line up makes the real rate lower, perhaps by powers of ten. It's the forward rate alone, in the high-pressure limit, so a small molecule at a reactor's pressure can be far slower, and a surface far faster. The rates aren't checked against measurements, and an error of 10 kJ/mol changes one 8-fold at 300 °C. The methods share their entropies, whose error can be tenfold too, and isn't in the spread.", "200 °C": {"log10_of_the_rate_per_s": {"ωB97M-V": -12.2, "PBE0-D3(BJ)": -14.6, "r²SCAN-D4": -15.4, "ωB97M(2)": -21.5, "CCSD(T)": -19.2}, "spread_across_methods_in_powers_of_ten": 9.3, "in_ωB97M-V": {"set_by": "the products' parting", "ΔH_kJ_per_mol": 286, "log10_of_the_prefactor_of_exp(−ΔH/RT)_per_s": 19.5}}, "300 °C": {"log10_of_the_rate_per_s": {"ωB97M-V": -6.7, "PBE0-D3(BJ)": -8.7, "r²SCAN-D4": -9.4, "ωB97M(2)": -14.4, "CCSD(T)": -12.5}, "spread_across_methods_in_powers_of_ten": 7.7, "in_ωB97M-V": {"set_by": "the products' parting", "ΔH_kJ_per_mol": 286, "log10_of_the_prefactor_of_exp(−ΔH/RT)_per_s": 19.3}}, "400 °C": {"log10_of_the_rate_per_s": {"ωB97M-V": -2.9, "PBE0-D3(BJ)": -4.6, "r²SCAN-D4": -5.1, "ωB97M(2)": -9.4, "CCSD(T)": -7.8}, "spread_across_methods_in_powers_of_ten": 6.5, "in_ωB97M-V": {"set_by": "the products' parting", "ΔH_kJ_per_mol": 284, "log10_of_the_prefactor_of_exp(−ΔH/RT)_per_s": 19.2}}}, "species": [{"species": "[MoH5]2", "name": "molybdenum pentahydride dimer", "formula": "H10Mo2", "spin": "singlet", "spins_tried": ["singlet", "triplet"], "starts_relaxed": {"by the learned potential": 130, "by DFT, until clearly higher": 9}, "in_PBE0-D3(BJ)": {"bonds_to_the_centre": [{"ligand": "H", "count": 2, "binds": "bridging", "distances_Å": {"Mo–H": [1.697, 2.155]}, "sum_of_those_bonds'_orders": 0.86, "ligand's_intrinsic_charge_e": -0.09}, {"ligand": "H", "count": 2, "distances_Å": {"Mo–H": 1.732}, "bond_order": 0.8, "relaxed_force_constant_N_per_m": 190, "ligand's_intrinsic_charge_e": -0.25}, {"ligand": "H", "count": 4, "distances_Å": {"Mo–H": 1.676}, "bond_order": 0.75, "relaxed_force_constant_N_per_m": 214, "ligand's_intrinsic_charge_e": -0.08}, {"ligand": "H", "count": 2, "binds": "bridging", "distances_Å": {"Mo–H": [1.724, 2.024]}, "sum_of_those_bonds'_orders": 0.85, "ligand's_intrinsic_charge_e": -0.12}], "angles_degrees": {"H–Mo–H": [53, 59, 67, 69, 70, 71, 72, 78, 88, 109, 111, 116, 127, 142, 148, 160]}, "distance_between_the_centres_Å": 2.362, "bond_order_between_the_centres": 1.29, "centre's_charge_e": {"intrinsic": 0.61, "Bader": 1.31}, "dipole_moment_D": 0.06, "highest_filled_level_eV": -7.74, "orbital_gap_eV": 4.91, "zero_point_energy_kJ_per_mol": 194.4, "entropy_at_298_K_J_per_mol_K": 324, "strongest_harmonic_infrared_bands_[cm⁻¹,km/mol]": [[485, 130], [644, 338], [1821, 396], [1843, 130], [1970, 209]], "atoms_Å": "Mo 0.000 0.000 0.000; H -0.389 -0.233 -1.636; H 1.588 -0.596 0.351; H -1.302 0.068 1.052; H -1.576 1.128 -0.944; H -1.418 -0.881 -0.081; Mo -0.133 1.895 -1.404; H -0.144 1.610 0.600; H -0.998 1.531 -2.787; H 0.480 1.449 -2.898; H 1.322 1.002 -1.162; H 0.016 3.441 -0.638"}}, {"species": "MoH5", "name": "molybdenum pentahydride", "formula": "H5Mo", "spin": "doublet", "⟨S²⟩_in_ωB97M-V": 0.757, "starts_relaxed": {"by the learned potential": 16, "by DFT, until clearly higher": 6}, "in_PBE0-D3(BJ)": {"bonds_to_the_centre": [{"ligand": "H", "count": 2, "distances_Å": {"Mo–H": 1.643}, "bond_order": 0.85, "relaxed_force_constant_N_per_m": 240, "ligand's_intrinsic_charge_e": -0.06}, {"ligand": "H", "count": 2, "distances_Å": {"Mo–H": 1.674}, "bond_order": 0.93, "relaxed_force_constant_N_per_m": 219, "ligand's_intrinsic_charge_e": -0.16}, {"ligand": "H", "count": 1, "distances_Å": {"Mo–H": 1.702}, "bond_order": 0.95, "relaxed_force_constant_N_per_m": 209, "ligand's_intrinsic_charge_e": -0.22}], "angles_degrees": {"H–Mo–H": [57, 69, 113, 116, 117]}, "centre's_charge_e": {"intrinsic": 0.65, "Bader": 1.4}, "centre's_intrinsic_spin_population": 1.19, "dipole_moment_D": 1.23, "highest_filled_level_eV": -6.95, "orbital_gap_eV": 4.45, "zero_point_energy_kJ_per_mol": 89.8, "entropy_at_298_K_J_per_mol_K": 259, "strongest_harmonic_infrared_bands_[cm⁻¹,km/mol]": [[497, 116], [1890, 278], [1935, 171], [1946, 100], [2036, 159]], "atoms_Å": "Mo 0.000 0.000 0.000; H -1.042 0.131 -1.264; H -1.489 -0.671 0.370; H 0.384 1.422 0.796; H 1.278 -1.084 -0.295; H -0.014 1.280 -1.030"}}], "notes_on_the_results": {"doubts": ["ωB97M-V's reaction energy is 63 kJ/mol below CCSD(T)'s 360 (both electronic), so the main value is unsure.", "The reaction energy by ωB97M(2) lies 55 kJ/mol outside the range of ωB97M-V, PBE0-D3(BJ) and r²SCAN-D4. Either side may be wrong, as where one determinant describes a species badly."], "remarks": ["The dimer is bridged by 4 H."]}, "run_times": ["search over shapes, conformers and spins, with the learned potential OrbMol-v2, 2 runs (6 to 12 atoms): 19 to 137 s each on 4 vCPUs (AMD EPYC).", "PBE0-D3(BJ) relaxations and vibrations, in the DFT code (12 atoms): 595 s on 16 vCPUs (AMD EPYC).", "single points in four functionals, with PBE0's charges and bond orders, in the DFT code, 2 runs (6 to 12 atoms): 37 to 195 s each on 4 vCPUs (AMD EPYC).", "PBE0-D3(BJ) relaxations and vibrations, in the DFT code (6 atoms): 212 s on 4 vCPUs (AMD EPYC).", "PBE0 single points without and with spin–orbit coupling, in the DFT code, 2 runs (6 to 12 atoms): 7 to 10 s each on 4 vCPUs (AMD EPYC).", "CCSD(T) in a triple-zeta basis, and MP2 in a quadruple-zeta one, in the DFT code (12 atoms): 46 s on 16 vCPUs (AMD EPYC).", "CCSD(T) in a triple-zeta basis, and MP2 in a quadruple-zeta one, in the DFT code (6 atoms): 39 s on 4 vCPUs (AMD EPYC)."]}